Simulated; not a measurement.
{"formula": "BaCu2S2", "space_group": "Pnma", "property": "core-level shift in X-ray photoemission", "of": {"line": "Ba 3d", "reference": "barium, in space group 229"}, "method": {"name": "r²SCAN without spin–orbit coupling, with a core electron taken out of one atom in a supercell of 60 atoms, and the valence electrons relaxed (ΔSCF). Our own script subtracts the reference crystal's result", "program": "VASP 6.6.1, with our DFT code and pydefect 0.10.1 for a charged supercell's images", "known_error": "In our tests on 31 lines of mostly covalent crystals with a gap and no oxygen or halogen, it missed the measured shifts by 0.3 eV on average, usually too high, and by about 0.9 in diamond, AlN and ZnS, while in ionic oxides most shifts were about 1 eV too high."}, "notes": ["The hole leaves the supercell charged. The screening part includes a correction of +0.24 eV for its periodic images, with the electrons' permittivity of 7.5 to 8.6 that our DFT code gives in r²SCAN.", "Counted from the valence band's top, as the known error's measurements of such crystals are too, a shift tells as much of that top as of the atom's charge. Counted from the Fermi level, as most spectra are, the line would lie higher by up to that top's real distance from the conduction band. The top is r²SCAN's, whose error differs between kinds of state, so a small shift between two crystals with unlike tops may be the functional's.", "A positive shift is a higher binding energy than the reference's. The initial-state part is from the level's depth in the ground state, and the screening part is positive where the hole is screened less well than in the reference. Satellites, vibrations and surfaces are left out.", "The level's depth is from the crystal's own cell, and the screening part from two runs of the supercell with the same settings, with the hole and without. There the hole's atom is a species of its own, and the others may have softer PAW files.", "The reference was calculated at its measured structure.", "The remaining notes are on the crystal's structure and ground state.", "A real form can lie above another if it is made at high pressure or temperature. DFT can also misrank two forms, as r²SCAN puts rutile above anatase, and hcp Co above bcc.", "r²SCAN puts Cu's and Ag's filled d levels too high, so such a compound's gap is typically 0.6 to 1.1 eV too narrow, and can close."], "structure": {"cell": {"a": 9.238, "b": 4.026, "c": 10.356}, "sites": [["Ba", "4c", 0.2394, 0.25, 0.1759], ["Cu", "4c", 0.0567, 0.25, 0.8858], ["Cu", "4c", 0.0828, 0.25, 0.4561], ["S", "4c", 0.3433, 0.25, 0.4586], ["S", "4c", 0.4814, 0.25, 0.8332]], "relaxed_in": "r²SCAN", "starting_structure": "a measured one from the Crystallography Open Database"}, "values": {"binding_energy_from_the_valence_band_top_eV": 779.9, "binding_energy_shift_eV": -0.6, "initial_state_part_eV": -1.67, "screening_part_eV": 1.07, "counted_from": "the valence band's top", "reference_counted_from": "the Fermi level"}, "ground_state": {"method": "r²SCAN", "program": "our DFT code", "energy_above_hull_meV_per_atom": 9, "magnetic_order": "none"}, "notes_on_the_results": {"notes": ["The remaining notes are on the crystal's structure and ground state.", "The crystal lies 9 meV per atom above another structure of this formula, one from our own calculations in space group P2_1/c."]}, "run_times": {"this_property": ["Our DFT code, r²SCAN DFPT permittivity and Born charges with their ground state (20 atoms, 60 k-points, 200-point k-mesh for the density and further k-points of its own for the field's response): 2.5 min on 16 vCPUs (AMD EPYC).", "pydefect, image-charge correction: 2 s on 4 vCPUs (AMD EPYC).", "Its runs, timed or not, include those on its reference."]}}